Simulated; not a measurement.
{"material": "amorphous Ge₃₂Sn₁₁Se₂₉Te₂₈", "family": "selector and phase-change alloys", "design": {"base": "Ge", "second": "Te", "second_percent": 28, "third": "Se", "third_percent": 29, "fourth": "Sn", "fourth_percent": 11}, "nominal_atomic_percent": {"Ge": 32.0, "Se": 29.0, "Sn": 11.0, "Te": 28.0}, "method": "One cell of this glass, which learned potentials quenched from the melt and DFT then relaxed. One cell's values scatter about the glass's. The melts were cooled under a load, which was chosen to bring six trial glasses near their measured densities. So fast a quench leaves more disorder than a real glass has, and the composition may really crystallise or unmix. VASP then calculated the cells in r²SCAN+rVV10 at one k-point, without spin. A cell counts as relaxed if no force is over 0.15 eV/Å. A learned potential proposes how the ions follow a strain or a field, and directions in which it slides are pinned. That can leave one cell's modulus a fifth too high. The moduli are Voigt's averages, an upper bound. Neighbours are counted within 0.4 Å of the sum of their covalent radii but not across four-membered rings, and their means are over the atoms. The mean bond length averages each kind of bond's median. The formation energy is from the elements' crystals and molecules, whose runs had their own cutoff and k-meshes, with no correction. The electrons' responses are plain r²SCAN's. The spectrum is of independent electrons on a finer mesh, with the empty bands raised by HSE06's shift. Tauc's line is fitted where α is 100,000 to 400,000 per cm. The index is at 1550 nm, from that spectrum alone. The index leaves out the defects' absorption, below the Tauc gap or under 0.25 eV in r²SCAN. A nearly gapless cell's index can be a fifth from the others'.", "check_against_measurements": {"summary": "Against measurements on chalcogenide films and glasses, this method's mean error, and its root-mean-square error in a change, were: density 3% low and 4% (32 cases, and 1 with no value); Young's modulus 14% low and 20% (32 cases); index 7% high and 11% (18 cases); dielectric constant κ 4% high and 24% (8 cases, and 2 with no value); Tauc gap 22% low and 29% (27 cases). Over amorphous materials of all sorts, they were 1% high and 2% for 50 bond lengths, and 1% high and 13% for 53 coordination numbers. Between like materials the Tauc gap did no better than predicting no change. There were too few cases to judge dielectric constant κ. No formation energy or thermal conductivity was compared.", "properties": {"density": {"bar": "met", "least_change_taken_as_resolved": "10%"}, "Young's modulus": {"bar": "missed, with an error in a change of 20%, against a bar of 13% and 44% for predicting no change", "least_change_taken_as_resolved": "22%"}, "refractive index": {"bar": "missed, with an error in a change of 11%, against a bar of 3.5% and 22% for predicting no change", "least_change_taken_as_resolved": "13%"}, "mean bond length": {"bar": "missed, with an error in a change of 2.7% among films, against a bar of 2% and 22% for predicting no change", "least_change_taken_as_resolved": "4%"}, "mean coordination number": {"bar": "missed, with an error in a change of 13% (15% among films), against a bar of 10% and 69% for predicting no change", "least_change_taken_as_resolved": "17%"}}, "failed": {"Tauc gap, between like materials": "an error in a change of 29%, against a bar of 9% and 24% for predicting no change"}}, "atoms_in_the_cell": {"Ge": 32, "Se": 29, "Sn": 11, "Te": 28}, "density_g_per_cm3": 5.138, "youngs_modulus_gpa": 23.863, "mean_coordination": 2.8, "mean_bond_length_angstrom": 2.613, "formation_energy_ev_per_atom": -0.109, "static_dielectric_constant": 22.63, "refractive_index": 3.611, "tauc_gap_ev": 0.91, "bulk_modulus_gpa": 16.932, "shear_modulus_gpa": 9.431, "electronic_dielectric_constant": 10.924, "hse06_gap_between_levels_at_gamma_ev": 0.874, "failures": [], "structure_from_the_learned_potential": {"cubic_cell_side_angstrom": 14.405, "positions_angstrom": {"Ge": [[10.963, 1.113, 6.988], [4.224, 5.295, 1.969], [5.693, 4.161, 6.518], [0.329, 12.694, 2.016], [5.856, 8.421, 6.533], [13.088, 0.738, 10.658], [3.747, 1.284, 6.139], [10.247, 5.427, 6.003], [6.739, 9.547, 8.62], [11.185, 5.772, 2.582], [13.827, 9.577, 9.853], [11.422, 14.338, 9.066], [9.545, 7.405, 9.481], [11.915, 14.001, 4.439], [6.582, 13.261, 14.278], [8.226, 3.295, 13.26], [4.359, 4.23, 12.768], [5.025, 2.365, 14.336], [6.35, 8.277, 0.23], [5.253, 10.214, 11.854], [6.434, 11.175, 4.834], [9.067, 2.983, 4.482], [0.612, 3.811, 11.031], [0.263, 14.339, 13.687], [13.694, 7.158, 4.321], [13.669, 7.771, 12.89], [0.172, 11.815, 9.193], [3.221, 2.876, 9.597], [2.522, 1.666, 2.345], [10.615, 11.128, 9.462], [9.512, 13.448, 1.917], [8.131, 7.338, 11.604]], "Se": [[3.875, 0.38, 0.622], [0.241, 0.712, 1.792], [13.541, 2.762, 9.497], [0.503, 13.515, 10.825], [9.468, 3.309, 11.227], [8.04, 6.174, 8.07], [6.77, 1.41, 12.948], [11.381, 0.461, 2.308], [2.883, 5.302, 0.048], [0.459, 8.583, 0.47], [14.34, 5.734, 6.068], [13.254, 8.898, 7.661], [4.308, 9.672, 9.724], [13.526, 12.15, 0.048], [8.179, 5.307, 4.524], [5.603, 7.222, 2.349], [2.053, 4.998, 9.542], [9.615, 11.47, 3.239], [0.736, 9.038, 4.387], [6.754, 5.188, 13.439], [4.933, 12.49, 12.2], [13.077, 1.149, 5.833], [7.534, 0.268, 2.232], [9.901, 13.783, 5.702], [11.472, 3.983, 4.264], [4.581, 6.451, 7.086], [13.745, 5.881, 2.284], [3.331, 3.578, 5.966], [2.795, 5.92, 3.752]], "Sn": [[5.819, 6.264, 9.642], [2.855, 8.52, 2.545], [11.815, 10.183, 2.236], [4.206, 12.374, 9.141], [8.806, 10.191, 0.412], [0.779, 4.076, 4.038], [5.489, 13.523, 3.594], [8.174, 5.543, 1.549], [1.459, 8.452, 7.026], [1.567, 10.632, 13.561], [11.204, 5.142, 11.759]], "Te": [[4.108, 9.887, 5.124], [6.144, 10.82, 1.376], [13.452, 11.848, 4.197], [1.164, 8.09, 10.972], [9.385, 3.108, 7.345], [9.3, 13.299, 10.068], [2.464, 0.749, 8.323], [9.437, 12.886, 13.797], [7.904, 10.016, 11.812], [2.316, 2.096, 11.996], [12.375, 1.187, 13.06], [9.772, 3.133, 0.889], [11.896, 6.215, 9.333], [1.909, 11.595, 7.295], [11.807, 9.953, 11.471], [6.683, 11.948, 7.456], [12.401, 12.26, 7.806], [4.093, 8.343, 13.217], [2.679, 11.684, 1.752], [13.754, 4.906, 13.088], [7.72, 8.828, 4.709], [6.26, 0.848, 5.878], [10.102, 7.052, 13.449], [11.262, 8.054, 4.386], [5.757, 3.26, 9.284], [2.368, 14.357, 4.433], [9.605, 9.448, 7.77], [5.859, 3.307, 2.326]]}}, "structure_relaxed_by_dft": {"cubic_cell_side_angstrom": 14.531, "positions_angstrom": {"Ge": [[10.988, 1.109, 7.068], [4.308, 5.406, 1.913], [5.717, 4.281, 6.604], [0.288, 12.795, 2.025], [5.925, 8.482, 6.653], [13.192, 0.716, 10.726], [3.752, 1.274, 6.174], [10.299, 5.491, 6.027], [6.813, 9.527, 8.811], [11.319, 5.802, 2.623], [13.935, 9.681, 9.923], [11.455, 14.461, 9.172], [9.558, 7.429, 9.64], [11.993, 14.095, 4.51], [6.722, 13.486, 14.495], [8.374, 3.272, 13.369], [4.469, 4.239, 12.837], [5.123, 2.379, 14.433], [6.357, 8.471, 0.109], [5.162, 10.404, 11.873], [6.673, 11.21, 4.99], [9.19, 3.008, 4.454], [0.56, 3.862, 11.097], [0.309, 14.357, 13.789], [13.91, 7.174, 4.318], [13.821, 7.884, 13.019], [0.107, 11.94, 9.233], [3.184, 2.91, 9.629], [2.584, 1.661, 2.302], [10.624, 11.158, 9.612], [9.673, 13.535, 1.945], [8.117, 7.571, 11.819]], "Se": [[3.98, 0.381, 0.569], [0.275, 0.699, 1.752], [13.612, 2.775, 9.578], [0.509, 13.65, 10.858], [9.683, 3.257, 11.374], [8.066, 6.084, 8.288], [6.92, 1.381, 13.093], [11.476, 0.492, 2.404], [2.97, 5.308, 0.001], [0.496, 8.589, 0.493], [0.041, 5.813, 6.104], [13.347, 9.008, 7.724], [4.295, 9.824, 9.718], [13.6, 12.204, 0.072], [8.26, 5.338, 4.504], [5.696, 7.339, 2.235], [1.993, 5.058, 9.609], [9.741, 11.495, 3.164], [0.759, 9.116, 4.336], [6.908, 5.168, 13.396], [4.643, 12.642, 12.192], [13.113, 1.135, 5.913], [7.579, 0.097, 2.236], [9.959, 13.873, 5.743], [11.577, 4.036, 4.352], [4.557, 6.503, 7.182], [13.908, 5.848, 2.33], [3.371, 3.595, 6.029], [2.931, 6.002, 3.752]], "Sn": [[5.772, 6.308, 9.722], [2.982, 8.653, 2.615], [12.045, 10.228, 2.26], [4.288, 12.544, 9.25], [8.898, 10.366, 0.437], [0.966, 4.114, 4.141], [5.518, 13.506, 3.731], [8.214, 5.59, 1.534], [1.447, 8.718, 7.034], [1.57, 10.676, 13.685], [11.267, 5.229, 11.915]], "Te": [[4.241, 10.014, 5.209], [6.217, 10.927, 1.367], [13.555, 11.96, 4.274], [1.163, 8.221, 11.064], [9.437, 3.132, 7.389], [9.349, 13.377, 10.219], [2.408, 0.775, 8.352], [9.566, 13.065, 13.941], [7.877, 10.297, 11.908], [2.278, 2.163, 12.058], [12.605, 1.19, 13.162], [9.875, 3.179, 0.917], [11.912, 6.238, 9.45], [1.853, 11.796, 7.33], [11.924, 9.972, 11.569], [6.886, 11.93, 7.622], [12.392, 12.349, 7.919], [4.021, 8.562, 13.334], [2.637, 11.803, 1.766], [13.85, 4.988, 13.168], [7.838, 8.774, 4.839], [6.259, 0.755, 5.943], [10.171, 7.167, 13.603], [11.48, 8.105, 4.421], [5.738, 3.318, 9.405], [2.371, 14.501, 4.425], [9.637, 9.449, 7.898], [5.938, 3.396, 2.281]]}}, "run_times": ["melt and quench on a learned NEP in LAMMPS, and an anneal on PET-MAD-S 1.6, 6 runs (100 atoms): 744 to 1,258 s each on 4 vCPUs (AMD EPYC, Intel Xeon).", "r²SCAN+rVV10 relaxation in VASP, 6 runs (100 atoms): 406 to 1,716 s each on 16 vCPUs (AMD EPYC, Intel Xeon).", "r²SCAN response to a field in VASP, 2 runs (100 atoms): 3,739 to 4,741 s each on 16 vCPUs (AMD EPYC).", "r²SCAN+rVV10 force constants in VASP, 2 runs (100 atoms): 447 to 830 s each on 16 vCPUs (AMD EPYC).", "r²SCAN+rVV10 elastic constants in VASP, 6 runs (100 atoms): 731 to 1,064 s each on 16 vCPUs (AMD EPYC).", "HSE06 levels in VASP, 4 runs (100 atoms): 165 to 243 s each on 16 vCPUs (AMD EPYC, Intel Xeon).", "r²SCAN optical spectrum in VASP, 4 runs (100 atoms): 567 to 717 s each on 16 vCPUs (AMD EPYC).", "r²SCAN response to a field in VASP, with no result, 2 runs: 82 to 114 s each on 16 vCPUs (AMD EPYC)."]}